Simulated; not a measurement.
{"formula": "ScNi5", "space_group": "F-43m", "property": "relaxed structure and formation energy", "method": {"name": "r²SCAN", "program": "dft", "known_error": "On magnetic metals in our tests, it missed measured formation enthalpies by 0.08 eV per atom and volumes by 2% on average. Its competing phases and elements may have used any of our builds. Put on one zero, their energies agreed within 0.13 meV per atom in nine of ten, but about one magnetic run in fifty ended in another state."}, "notes": ["A learned potential took the relaxation's first steps, and DFT finished it. No distortion of lower symmetry was looked for, except any that an order of spins or orbitals brings, so the crystal may be unstable against one.", "The hull is built from a list of measured and predicted phases of these elements, in the same method. Most of those were relaxed by a learned potential and then loosely by DFT, which in a few left the potential's cell as it was.", "In our tests the cohesive energies of 22 transition metals missed by 0.4 eV per atom on average, and a compound carries its elements' errors in proportion.", "The states at the Fermi level are averaged over about 0.1 eV.", "A label such as Ni1 counts that element's sites, in the structure's order.", "The formation energy is relative to hcp Sc (ferromagnetic in r²SCAN, unlike the real metal; the moments lower that metal by about 40 meV per Sc atom) and ferromagnetic fcc Ni.", "r²SCAN can give a metal moments that are too large, or that the real one lacks, and can choose the wrong order."], "values": {"formation_energy_eV_per_atom": -0.233, "energy_above_hull_meV_per_atom": 41, "cohesive_energy_eV_per_atom": 4.78, "band_gap_eV": 0.0, "states_at_fermi_level_per_eV_per_atom": 1.06, "unenhanced_sommerfeld_coefficient_mJ_per_K2_per_mol_of_atoms": 2.5, "density_g_per_cm3": 7.69, "volume_Å3_per_atom": 12.18, "magnetic_order": "ferromagnetic", "kind_of_order_is_decided_in_this_method": true, "net_moment_μB_per_formula_unit": 2.27, "dimensions_of_bonding": 3, "is_polar": false, "nearest_neighbours_Å": {"Ni–Ni": 2.32, "Sc–Ni": 2.75}, "neighbours": {"Sc": "16 Ni (12 at 2.75 and 4 at 2.87 Å)", "Ni1": "12 Ni at 2.75 Å and 4 Sc at 2.87 Å", "Ni2": "9 Ni (3 at 2.32, 3 at 2.37 and 3 at 2.75 Å) and 3 Sc at 2.75 Å [icosahedron]"}, "lowest_mixture_of_other_formulas": [{"formula": "ScNi4", "space_group": "C2/m", "share_of_atoms": 0.833, "formation_energy_eV_per_atom": -0.329, "structure_is_by_analogy": true}, {"formula": "Ni", "share_of_atoms": 0.167}], "energy_above_that_mixture_meV_per_atom": 41}, "measured": ["Measured on ScNi5 (P6/mmm): volume 12.34 Å³/atom (diffraction)."], "structure": {"cell": {"a": 6.636}, "sites": [["Sc", "4a", 0, 0, 0], ["Ni", "4c", 0.25, 0.25, 0.25], ["Ni", "16e", 0.6238, 0.6238, 0.6238]], "relaxed_in": "r²SCAN", "before_relaxation": {"source": "a calculated one from the Alexandria database", "space_group": "F-43m", "cell": {"a": 6.692}, "sites": [["Sc", "4a", 0, 0, 0], ["Ni", "4c", 0.25, 0.25, 0.25], ["Ni", "16e", 0.6242, 0.6242, 0.6242]]}}, "notes_on_the_results": {"notes": ["Another structure of this formula, a measured one (COD 1523295) in space group P6/mmm, lies 28 meV per atom below the crystal. That structure has a formation energy of −0.261 eV per atom and 12.5 Å³ per atom, and is listed with 6 atoms in its primitive cell. On its own mesh of k-points, that structure's gap is zero in r²SCAN."]}, "run_times": {"relaxation_and_ground_state": ["The learned potential PET-OMat, first guess at the structure, which DFT may not use (6 atoms): 10 s on 4 vCPUs (AMD EPYC).", "r²SCAN single point, 13 runs: from 6 s (6 atoms, 432 k-points, light settings) to 40 s (12 atoms, 216 k-points, spin-polarised, light settings) on 4 vCPUs, summing to 4.0 min.", "r²SCAN single point, 3 runs (12 atoms, spin-polarised): from 12 s (216 k-points, light settings) to 28 s (864 k-points) on 16 vCPUs (AMD EPYC), summing to 56 s.", "r²SCAN relaxation (6 atoms, 8×8×8 k-mesh, spin-polarised, 4 steps): 20 s on 4 vCPUs (Intel Xeon).", "r²SCAN relaxation (12 atoms, 256 k-points, spin-polarised, 4 steps): 19 s on 16 vCPUs (AMD EPYC).", "r²SCAN single point with band energies (6 atoms, 12×12×12 k-mesh, bands at 108 k-points, spin-polarised): 26 s on 4 vCPUs (AMD EPYC).", "Together these used 40 vCPU-minutes."]}}